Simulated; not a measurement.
{"formula": "CaNi4O8", "space_group": "R-3m", "property": "Raman spectrum", "method": {"name": "harmonic modes at Γ, from force constants by displacements in r²SCAN+U", "program": "The DFT code, with our own scripts for the modes and their symmetries", "known_error": "In our tests on 11 magnets with a gap, ten of them with a U, half of 62 measured Raman lines were met within 1.2%, and nine in ten within 3.8%."}, "notes": ["Only a few kinds of bond are examined in naming a mode's motion, so it may also stretch others.", "The magnetic order has less symmetry than the atoms, and the modes are averaged over its domains, so any splitting that it causes is left out.", "Scattering by magnons is left out.", "The remaining notes are on the crystal's structure and ground state.", "In our tests on oxides of divalent Mn or Ni, the gap in r²SCAN with a U was mostly too narrow, by up to 1.8 eV.", "r²SCAN+U can choose the wrong magnetic order, or give one to a crystal that really has none."], "structure": {"cell": {"a": 5.662, "c": 16.746}, "sites": [["Ca", "3a", 0, 0, 0], ["Ni", "3b", 0, 0, 0.5], ["Ni", "9d", 0.5, 0, 0.5], ["O", "6c", 0, 0, 0.2233], ["O", "18h", 0.1557, 0.8443, 0.1073]], "relaxed_in": "r²SCAN+U (U = 2.4 eV on Ni)", "starting_structure": "a calculated one from the Materials Project"}, "values": {"lines_allowed_by_symmetry": 7, "strongest_line_cm-1": null, "strongest_line_percent_of_area": null, "strongest_line_efficiency_1e-9_per_cm_per_sr": null, "total_efficiency_1e-9_per_cm_per_sr": null, "lines": [{"frequency_cm-1": 428, "symmetry": "Eg", "kinetic_energy_and_motion": "O 100%"}, {"frequency_cm-1": 446, "symmetry": "A1g", "kinetic_energy_and_motion": "O 100%"}, {"frequency_cm-1": 460, "symmetry": "Eg", "kinetic_energy_and_motion": "O 100%"}, {"frequency_cm-1": 505, "symmetry": "Eg", "kinetic_energy_and_motion": "O 100%; stretches Ni–O"}, {"frequency_cm-1": 574, "symmetry": "Eg", "kinetic_energy_and_motion": "O 100%; stretches Ni–O"}, {"frequency_cm-1": 590, "symmetry": "A1g", "kinetic_energy_and_motion": "O 100%"}, {"frequency_cm-1": 610, "symmetry": "A1g", "kinetic_energy_and_motion": "O 100%; stretches Ni–O"}], "optical_modes_by_where_symmetry_allows_them": {"Raman": "3A1g + 4Eg", "infrared": "6A2u + 8Eu", "neither Raman nor infrared": "2A1u + A2g"}}, "ground_state": {"method": "r²SCAN+U", "program": "dft", "energy_above_hull_meV_per_atom": 24, "magnetic_order": "antiferromagnetic"}, "notes_on_the_results": {"notes": ["The lines' areas aren't calculated. The DFT code gives a magnet's only in a GGA, and in PBEsol without a U this one has no gap, or almost none.", "A separate calculation of its harmonic spectrum, by frozen waves, found no imaginary mode at its own wavevectors."]}, "run_times": {"this_property": ["r²SCAN+U finite-difference Γ-point phonons with their ground state (26 atoms, 144 k-points, spin-polarised): 97 min on 16 vCPUs (AMD EPYC).", "PBEsol single point (26 atoms, 30 k-points, spin-polarised): 24 s on 4 vCPUs (AMD EPYC).", "Together these used 26 vCPU-hours."]}}